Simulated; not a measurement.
{"formula": "ScZrCo10", "space_group": "Pmmm", "property": "relaxed structure and formation energy", "method": {"name": "r²SCAN", "program": "dft", "known_error": "On magnetic metals in our tests, it missed measured formation enthalpies by 0.08 eV per atom and volumes by 2% on average. Its competing phases and elements may have used any of our builds. Put on one zero, their energies agreed within 0.13 meV per atom in nine of ten, but about one magnetic run in fifty ended in another state."}, "notes": ["A learned potential took the relaxation's first steps, and DFT finished it. No distortion of lower symmetry was looked for, except any that an order of spins or orbitals brings, so the crystal may be unstable against one.", "The hull is built from a list of measured and predicted phases of these elements, in the same method. Most of those were relaxed by a learned potential and then loosely by DFT, which in a few left the potential's cell as it was.", "In our tests the cohesive energies of 22 transition metals missed by 0.4 eV per atom on average, and a compound carries its elements' errors in proportion.", "The states at the Fermi level are averaged over about 0.1 eV.", "A label such as Co1 counts that element's sites, in the structure's order.", "The formation energy is relative to hcp Sc (ferromagnetic in r²SCAN, unlike the real metal; the moments lower that metal by about 40 meV per Sc atom), ω-Zr (lower in r²SCAN than its usual form) and ferromagnetic fcc Co (lower in r²SCAN than its usual form).", "Our list of phases has no other structure of this formula, so none was compared.", "r²SCAN puts the magnetic metals Cr, Fe and Co too low in energy beside many of their compounds, so one that has been made can seem unstable, most of all where that element is among its competing phases. In our tests, the formation energies of CoSb, Co₂P, Zr₂Co, HfCo₂, FeGe, FeSi and Cr₃Si lay about 0.1 to 0.2 eV per atom above measured ones, but those of Pt's alloys with Cr or Fe (CrPt₃, FePt, FePt₃ and Fe₃Pt) lay about as far below.", "r²SCAN can give a metal moments that are too large, or that the real one lacks, and can choose the wrong order."], "values": {"formation_energy_eV_per_atom": -0.089, "energy_above_hull_meV_per_atom": 59, "cohesive_energy_eV_per_atom": 4.84, "band_gap_eV": 0.0, "states_at_fermi_level_per_eV_per_atom": 0.85, "unenhanced_sommerfeld_coefficient_mJ_per_K2_per_mol_of_atoms": 2.01, "density_g_per_cm3": 7.76, "volume_Å3_per_atom": 12.94, "magnetic_order": "ferromagnetic", "kind_of_order_is_decided_in_this_method": true, "net_moment_μB_per_formula_unit": 15.36, "dimensions_of_bonding": 3, "is_polar": false, "nearest_neighbours_Å": {"Co–Co": 2.38, "Sc–Co": 2.74, "Zr–Co": 2.76}, "neighbours": {"Sc": "18 Co (6 at 2.74, 8 at 3.09 and 4 at 3.10 Å)", "Zr": "18 Co at 2.76 to 3.10 Å", "Co1": "8 Co (4 at 2.38 and 4 at 2.41 Å) and 4 Zr at 3.10 Å [icosahedron]", "Co2": "8 Co at 2.38 Å and 4 Sc at 3.10 Å [icosahedron]", "Co3": "9 Co (6 at 2.40 to 2.41 and 3 at 2.75 to 2.77 Å), 1 Sc at 2.74 Å and 2 Zr at 2.76 Å", "Co4": "9 Co at 2.38 to 2.77 Å, 2 Sc at 2.74 Å and 1 Zr at 2.78 Å", "Co5": "8 Co at 2.38 to 2.42 Å, 2 Sc at 3.09 Å and 2 Zr at 3.09 Å [icosahedron]"}, "shortest_distances_of_other_pairs_Å": {"Sc–Sc": 3.95, "Zr–Zr": 3.95}, "lowest_mixture_of_other_formulas": [{"formula": "Zr6Co23", "space_group": "Fm-3m", "share_of_atoms": 0.403, "formation_energy_eV_per_atom": -0.195, "structure_is_from": "the Materials Project"}, {"formula": "Co", "share_of_atoms": 0.347}, {"formula": "ScCo2", "space_group": "Fd-3m", "share_of_atoms": 0.25, "formation_energy_eV_per_atom": -0.275, "structure_is_from": "the Materials Project"}], "energy_above_that_mixture_meV_per_atom": 59}, "structure": {"cell": {"a": 3.947, "b": 4.778, "c": 8.233}, "sites": [["Sc", "1a", 0, 0, 0], ["Zr", "1g", 0, 0.5, 0.5], ["Co", "1d", 0.5, 0, 0.5], ["Co", "1f", 0.5, 0.5, 0], ["Co", "2q", 0, 0, 0.3328], ["Co", "2r", 0, 0.5, 0.162], ["Co", "4v", 0.5, 0.2495, 0.2501]], "relaxed_in": "r²SCAN", "before_relaxation": {"source": "a calculated one from the Alexandria database", "space_group": "Pmmm", "cell": {"a": 3.962, "b": 4.77, "c": 8.254}, "sites": [["Sc", "1a", 0, 0, 0], ["Zr", "1g", 0, 0.5, 0.5], ["Co", "1d", 0.5, 0, 0.5], ["Co", "1f", 0.5, 0.5, 0], ["Co", "2q", 0, 0, 0.3324], ["Co", "2r", 0, 0.5, 0.1659], ["Co", "4v", 0.5, 0.2512, 0.2513]]}}, "run_times": {"relaxation_and_ground_state": ["The learned potential PET-OMat, first guess at the structure, which DFT may not use (12 atoms): 10 s on 4 vCPUs (AMD EPYC).", "r²SCAN single point, 2 runs (12 atoms, spin-polarised): 65 s (72 k-points) and 2.6 min (210 k-points, light settings) on 4 vCPUs (Intel Xeon).", "r²SCAN single point (24 atoms, 108 k-points, spin-polarised, light settings): 4.2 min on 16 vCPUs (AMD EPYC).", "r²SCAN relaxation, 8 runs (spin-polarised): from 13 s (12 atoms, 252 k-points, 2 steps) to 5.9 min (24 atoms, 300 k-points, 5 steps) on 16 vCPUs, summing to 10 min.", "r²SCAN single point, 19 runs (12 atoms, light settings): from 16 s (210 k-points) to 92 s (210 k-points, spin-polarised) on 4 vCPUs (Intel Xeon), summing to 18 min.", "r²SCAN single point, 19 runs (spin-polarised): from 13 s to 2.4 min (both of those: 24 atoms, 108 k-points, light settings) on 16 vCPUs, summing to 16 min.", "r²SCAN single point with band energies (12 atoms, 576 k-points, bands at 254 k-points, spin-polarised): 23 s on 16 vCPUs (AMD EPYC).", "Together these used 9.6 vCPU-hours."]}}